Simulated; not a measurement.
{"material": "Al0.75Sc0.25N with Y on 16.7% of the cation sites, as a (0001) film at -1% biaxial strain", "series": ["Wurtzites with 8 Y on cation sites, in a cell of 48 formula units, as a film at -1% strain: the host changes", "Al0.75Sc0.25N with 8 X on cation sites, in a cell of 48 formula units, as a film at -1% strain: the element X changes", "Al0.75Sc0.25N with n Y on cation sites, in a cell of 48 formula units, as a film at -1% strain: the number n changes", "Al0.75Sc0.25N with 8 Y on cation sites, in a cell of 48 formula units, as a film: the strain changes"], "method": "Plane-wave PAW DFT in our DFT code, with static nuclei, in a neutral periodic cell of 48 formula units, Al28Sc12Y8N48. Structures were searched with the learned potential PET-MAD, which also proposed the steps, and relaxed on r²SCAN+rVV10's forces at the k-point (¼, ¼, ¼). Values in r²SCAN, PBEsol and LDA are each relaxed again in that functional, on its own lattice, and HSE06's are single points on the r²SCAN+rVV10 structures. Energies, gaps and charges are taken on four k-points that include Γ, after a search for lower electronic states, which also tries spin in the main method, and in the others if the gap is narrow. A gap is between the last filled and the first empty level there, a defect's included. The smooth cutoff is centred at 570 eV, or 510 eV in HSE06. The film is a bulk cell with no surfaces, whose plane is held at this strain from the same composition's stress-free wurtzite phase (positive is tensile). Its height is free. The cations are in one fixed quasi-random arrangement. Coordinations are Hoppe's effective ones, with their weighted bond lengths. The dopants' and vacancies' sites aren't searched again in the reversed state, so it can differ in energy. Uniform reversal is a climbing elastic band on which the columns of atoms along c are held in step. The atoms are otherwise free. A barrier is its top over the starting state. That top wasn't tested for a second unstable direction, so a lower way may lie beside it. The polarisation is half the charge that a reversal moves along c, by Berry phases. Those phases, and the images' and the reversed state's energies, are at (¼, ¼, ¼). The steepest slope is the field along c at which the band's own path would run downhill throughout. Nothing is relaxed in a field, so it only estimates the intrinsic coercive field. Real films switch by nuclei and moving walls, at lower fields. The free path holds no atoms, and its barrier depends on the cell's size. It was searched with PET-MAD, on which its way between the saddles rests. The other methods have only the saddle that is highest in the main one.", "known_errors": ["The checks against measurements give mean differences, for r²SCAN+rVV10 unless another method is named. Our marks were set beforehand. A value's is in brackets, and changes between compositions or stresses have to be within 50% of their size, with 80% going the right way.", "The polarisation, against the remanent one of AlScN, AlBN, AlYN, AlGdN, GaScN and ZnMgO films: 7% off on 15 values (mark 10%); the changes are 37% off; 6 of 6 go the right way. This met our marks.", "The steepest slope of a uniform reversal's energy against its polarisation, in stress-free cells, against alloy films' coercive fields: 4.0 times as large on 9 values (mark 50%). This missed our marks. In clamped AlScN it's 6 times. Films switch by nuclei and moving walls.", "That slope's relative changes, against those of coercive fields: the changes are 39% off; 12 of 14 go the right way. This met our marks.", "Barriers have no measured values. Other dopants weren't checked, nor the effects of vacancies.", "VASP's r²SCAN+rVV10 differs by 1% on 6 barriers (of 228 meV per formula unit on average).", "In undoped crystals, on 24 barriers (of 409 meV per formula unit on average), the differences from the RPA are 3% for r²SCAN+rVV10, 4% for r²SCAN, 8% for PBEsol, 4% for LDA and 2% for HSE06.", "The free path is searched twice, the second time harder, and the lower sound one is kept. ", "Our DFT code warns that the Berry phases' mesh is coarse, but 2×2×4 k-points changed 7 polarisations by 0.2% at most.", "Another quasi-random arrangement of the dopants changed 12 uniform barriers by 4% on average, and 19 meV per formula unit at most."], "starting_state": {"r²SCAN+rVV10": {"a_A": 3.318, "c_A": 5.125, "c_over_a": 1.544, "mean_u": 0.394, "least_and_most_buckling_of_a_column_A": [0.3, 0.7], "volume_per_cation_site_A3": 24.43, "by_element": {"Al": {"coordination": 3.9, "bond_A": 1.91, "bader_charge_e": 2.49}, "Y": {"coordination": 4.0, "bond_A": 2.209, "bader_charge_e": 1.96}, "Sc": {"coordination": 4.0, "bond_A": 2.088, "bader_charge_e": 1.88}, "N": {"coordination": 3.6, "bond_A": 1.965, "bader_charge_e": -2.25}}, "mean_stress_in_the_plane_GPa": -2.5}, "gap_eV": {"r²SCAN+rVV10": 3.4, "HSE06": 4.22}}, "uniform_reversal": {"by the layered hexagonal structure": {"motion": "Each buckled layer flattens, and buckles the other way.", "barrier_meV_per_formula_unit": {"r²SCAN+rVV10": 295.3, "r²SCAN": 304.4, "PBEsol": 246.5, "LDA": 241.7, "HSE06": 291.2}, "polarisation_uC_per_cm2": {"r²SCAN+rVV10": 106.6, "r²SCAN": 107.2, "PBEsol": 104.7, "LDA": 105.1}, "steepest_slope_as_a_field_there_and_back_MV_per_cm": {"r²SCAN+rVV10": [25.0, 26.2], "r²SCAN": [25.9, 27.1], "PBEsol": [22.1, 22.6], "LDA": [24.0, 23.7]}, "reversed_state's_energy_meV_per_formula_unit": {"r²SCAN+rVV10": -2.7, "r²SCAN": -2.8, "PBEsol": -2.4, "LDA": -2.1}, "r²SCAN+rVV10": {"anions'_mean_travel_against_the_cations_A": 1.089, "effective_charge_of_an_anion_over_that_travel_e": -2.99, "images": {"charge_switched_uC_per_cm2": [0.0, 2.3, 8.6, 20.7, 40.5, 69.7, 107.3, 141.1, 169.4, 192.1, 204.4, 210.7, 213.2], "energy_meV_per_formula_unit": [0.0, 4.5, 24.6, 69.0, 143.4, 241.2, 294.5, 250.4, 158.0, 68.8, 21.9, 1.8, -2.7], "largest_force_left_eV_per_A": 0.05}}, "top": {"r²SCAN+rVV10": {"a_A": 3.318, "c_A": 4.709, "c_over_a": 1.419, "mean_u": 0.5007, "least_and_most_buckling_of_a_column_A": [-0.02, 0.02], "volume_per_cation_site_A3": 22.45, "by_element": {"Al": {"coordination": 3.3, "bond_A": 1.847, "bader_charge_e": 2.5}, "Y": {"coordination": 4.3, "bond_A": 2.18, "bader_charge_e": 1.93}, "Sc": {"coordination": 4.1, "bond_A": 2.051, "bader_charge_e": 1.85}, "N": {"coordination": 3.2, "bond_A": 1.912, "bader_charge_e": -2.24}}, "mean_stress_in_the_plane_GPa": -24.4}, "gap_eV": {"r²SCAN+rVV10": 1.72, "HSE06": 2.4}}}}, "lowest_free_path_found": {"search": "PET-MAD relaxed 10 paths, towards 1 reversed state. The one that was kept, by its r²SCAN+rVV10 top, began as the route by the layered hexagonal structure, taken by single columns. It has 18 high summits in PET-MAD, of which r²SCAN+rVV10 refined 1.", "barrier_meV_per_formula_unit": {"r²SCAN+rVV10": 53.1, "r²SCAN": 47.4, "PBEsol": 52.9, "LDA": 57.2, "HSE06": 46.6}, "r²SCAN+rVV10": {"barrier_eV_per_cell": 2.55, "barrier_over_the_lowest_uniform_one": 0.18, "columns_at_the_top": {"under a fifth of the way": 11, "on their way": 1, "over four fifths of the way": 12}}, "top": {"r²SCAN+rVV10": {"a_A": 3.318, "c_A": 5.274, "c_over_a": 1.589, "mean_u": 0.5061, "least_and_most_buckling_of_a_column_A": [-0.73, 0.77], "volume_per_cation_site_A3": 25.14, "by_element": {"Al": {"coordination": 3.9, "bond_A": 1.905, "bader_charge_e": 2.49}, "Y": {"coordination": 4.1, "bond_A": 2.222, "bader_charge_e": 1.98}, "Sc": {"coordination": 3.9, "bond_A": 2.084, "bader_charge_e": 1.88}, "N": {"coordination": 3.5, "bond_A": 1.96, "bader_charge_e": -2.25}}, "mean_stress_in_the_plane_GPa": -1.3}, "gap_eV": {"r²SCAN+rVV10": 3.11, "HSE06": 3.84}}}, "changes": {"from": "Al0.75Sc0.25N with Y on 16.7% of the cation sites, as a (0001) film at 0% biaxial strain", "the barrier to uniform reversal by the layered hexagonal structure, in meV per formula unit": {"r²SCAN+rVV10": 58.4, "r²SCAN": 58.0, "PBEsol": 54.8, "LDA": 53.9, "HSE06": 58.6, "methods_agree_on_the_sign": "yes"}, "the barrier on the lowest free path found, in meV per formula unit": {"r²SCAN+rVV10": 3.4, "r²SCAN": 0.2, "PBEsol": 5.6, "LDA": 7.7, "HSE06": 0.7, "methods_agree_on_the_sign": "too close to tell"}, "the polarisation that reverses by the layered hexagonal structure, in μC/cm²": {"r²SCAN+rVV10": 6.6, "r²SCAN": 6.4, "PBEsol": 7.1, "LDA": 7.5, "methods_agree_on_the_sign": "yes"}}, "r²SCAN+rVV10_structure_at_the_top_by_the_layered_hexagonal_structure": {"cell_A": [[9.954, 0.0, 0.0], [0.0, 11.494, 0.0], [0.0, 0.0, 9.418]], "fractional_positions": {"Al": "0.9949 0.0020 0.9959; 0.1606 0.2518 0.9767; 0.0065 0.1614 0.2175; 0.1890 0.4101 0.2191; 0.9960 0.0011 0.4514; 0.9962 0.1494 0.7274; 0.0168 0.4986 0.9864; 0.1621 0.9259 0.2178; 0.0159 0.5053 0.4627; 0.1518 0.7592 0.4732; 0.9882 0.6804 0.7268; 0.1540 0.9230 0.7287; 0.3381 0.1678 0.2170; 0.5090 0.4058 0.2291; 0.5117 0.2485 0.4714; 0.3433 0.5028 0.9774; 0.4844 0.7538 0.9839; 0.4942 0.9241 0.2077; 0.4802 0.7465 0.4624; 0.4932 0.9241 0.7429; 0.8509 0.2404 0.9948; 0.6690 0.1685 0.2049; 0.8390 0.2477 0.4488; 0.6756 0.1584 0.7461; 0.8200 0.7558 0.9756; 0.8261 0.9260 0.2229; 0.6766 0.4864 0.4649; 0.8358 0.9239 0.7292", "Y": "0.1685 0.2461 0.4690; 0.1864 0.4235 0.7311; 0.9845 0.6713 0.2226; 0.6583 0.0142 0.4756; 0.8692 0.3970 0.7176; 0.6878 0.4955 0.9758; 0.8128 0.7512 0.4798; 0.6443 0.6673 0.7258", "Sc": "0.1474 0.7533 0.9682; 0.3207 0.0024 0.9772; 0.5013 0.2497 0.9762; 0.3304 0.9890 0.4708; 0.3320 0.1625 0.7281; 0.5183 0.4040 0.7104; 0.3176 0.6681 0.2194; 0.3537 0.5094 0.4651; 0.3149 0.6810 0.7205; 0.6699 0.9963 0.9784; 0.8553 0.4065 0.2245; 0.6422 0.6665 0.2211", "N": "0.9959 0.9997 0.2197; 0.1739 0.2470 0.2196; 0.9851 0.1566 0.4518; 0.1745 0.4310 0.4695; 0.9960 0.9965 0.7283; 0.1444 0.2380 0.7281; 0.0086 0.1611 0.9953; 0.1820 0.4178 0.9802; 0.0335 0.4902 0.2181; 0.1596 0.7704 0.2129; 0.0045 0.6638 0.4744; 0.1474 0.9165 0.4651; 0.0197 0.5294 0.7314; 0.1386 0.7678 0.7323; 0.9688 0.6573 0.9773; 0.1489 0.9241 0.9821; 0.3288 0.0065 0.2214; 0.5015 0.2451 0.2121; 0.3627 0.1621 0.4788; 0.5192 0.4038 0.4708; 0.3234 0.9889 0.7272; 0.5166 0.2304 0.7348; 0.3196 0.1755 0.9675; 0.4942 0.4198 0.9695; 0.3511 0.4881 0.2305; 0.4799 0.7663 0.2103; 0.3130 0.6848 0.4684; 0.4953 0.8979 0.4697; 0.3699 0.5165 0.7134; 0.4759 0.7724 0.7371; 0.3276 0.6621 0.9762; 0.4925 0.9132 0.9816; 0.6592 0.0059 0.2179; 0.8396 0.2336 0.2185; 0.6751 0.1953 0.4621; 0.8543 0.4156 0.4616; 0.6639 0.9962 0.7369; 0.8375 0.2148 0.7263; 0.6863 0.1723 0.9878; 0.8765 0.3965 0.9794; 0.6714 0.4849 0.2237; 0.8008 0.7694 0.2258; 0.6225 0.6437 0.4637; 0.8421 0.9284 0.4673; 0.6882 0.4865 0.7169; 0.8328 0.7653 0.7293; 0.6529 0.6844 0.9788; 0.8445 0.9130 0.9855"}}, "run_times": ["one route's r²SCAN+rVV10 relaxations and elastic bands in our DFT code, with starts and steps from PET-MAD (96 atoms): 980 s on 8 vCPUs (AMD EPYC).", "a search for paths with PET-MAD, and its r²SCAN+rVV10 saddles in our DFT code, 2 runs (96 atoms): 2,335 to 5,176 s each on 16 vCPUs (Intel Xeon).", "r²SCAN+rVV10 single points in our DFT code, with a search for lower electronic states and Bader charges (96 atoms): 651 s on 8 vCPUs (AMD EPYC).", "the phases, bands and saddle relaxed again in r²SCAN, in our DFT code, with steps from PET-MAD (96 atoms): 778 s on 8 vCPUs (AMD EPYC).", "r²SCAN single points in our DFT code, with a search for lower electronic states (96 atoms): 554 s on 8 vCPUs (Intel Xeon).", "the phases, bands and saddle relaxed again in PBEsol, in our DFT code, with steps from PET-MAD (96 atoms): 643 s on 8 vCPUs (AMD EPYC).", "PBEsol single points in our DFT code, with a search for lower electronic states (96 atoms): 52 s on 8 vCPUs (AMD EPYC).", "the phases, bands and saddle relaxed again in LDA, in our DFT code, with steps from PET-MAD (96 atoms): 646 s on 8 vCPUs (AMD EPYC).", "LDA single points in our DFT code, with a search for lower electronic states (96 atoms): 243 s on 8 vCPUs (Intel Xeon).", "HSE06 single points in our DFT code, with a search for lower electronic states (96 atoms): 27 s on one H100.", "r²SCAN+rVV10 single points in our DFT code, with a search for lower electronic states and Berry phases (96 atoms): 735 s on 8 vCPUs (Intel Xeon).", "r²SCAN single points in our DFT code, with a search for lower electronic states and Berry phases (96 atoms): 1,084 s on 8 vCPUs (Intel Xeon).", "PBEsol single points in our DFT code, with a search for lower electronic states and Berry phases (96 atoms): 354 s on 8 vCPUs (Intel Xeon).", "LDA single points in our DFT code, with a search for lower electronic states and Berry phases (96 atoms): 194 s on 8 vCPUs (Intel Xeon)."]}